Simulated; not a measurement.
{"formula": "Ce3RuSn6", "space_group": "Cmcm", "property": "orbital make-up of the electronic states", "method": {"name": "r²SCAN, with Löwdin's projections of the states", "program": "our DFT code", "known_error": "In our tests on 61 crystals, our DFT code and VASP agreed within 0.05 eV on a centre and 1 point on a share nine times in ten, but another choice of orbitals often changes a share by 10 to 60% of itself, and typically moves a centre by 0.1 eV, or by 0.3 for an early metal's d and 0.7 for a metal's p."}, "notes": ["Our DFT code projects the states on free atoms' orbitals, made orthogonal by Löwdin's method, and our own script averages over energy, so counts and shares are approximate.", "A shell's centre is the mean energy of the middle 80% of its filled states, over all its element's atoms, and its marks are the means around their 10% and 90% points. Its count includes its share of the bonds, so a formally empty shell has one too.", "Energies are from the Fermi level, and states are counted down to −12 eV, or −17 for Ce 5d, Sn 5s and Sn 5p. A shell may have gaps between its marks, so its centre is a mean and needn't be a level. Weight in a distant band can pull a mark far out, and the centre too.", "Densities of states are of both spins, and are converged to about 5%, except beside narrow peaks and in dips. Those at the Fermi level are averaged over about 0.1 eV, so beside a steep edge they take in its tail.", "The rest of the states lies in shells that aren't named, such as most elements' outer s, or in no orbital, as between the atoms. Most metals' empty p shells aren't projected on, so their neighbours' counts and shares take in part of that weight.", "The d shell of Ce is wide enough to take in part of the neighbours' states, so its weight in the filled states and at the Fermi level can be too high.", "These states are calculated without spin–orbit coupling, which would split Ce 4f and Sn 5p.", "The remaining notes are on the crystal's structure and ground state.", "r²SCAN leaves the 4f electron of trivalent Ce at the Fermi level, which can make an insulator a metal. A partly filled 4f shell has several states in r²SCAN, and a calculation can end in one that is up to 0.1 eV per atom above the lowest.", "r²SCAN can give a metal moments that are too large, or that the real one lacks, and can choose the wrong order."], "caution": "The crystal's structure or ground state is in some doubt; see the notes after the results.", "structure": {"cell": {"a": 4.705, "b": 16.986, "c": 13.388}, "sites": [["Ce", "4c", 0, 0.1026, 0.25], ["Ce", "8f", 0, 0.1022, 0.594], ["Ru", "4c", 0, 0.3024, 0.25], ["Sn", "4c", 0, 0.4577, 0.25], ["Sn", "4c", 0, 0.7336, 0.25], ["Sn", "8f", 0, 0.2452, 0.0681], ["Sn", "8f", 0, 0.4331, 0.5776]], "relaxed_in": "r²SCAN", "starting_structure": "a calculated one from the Materials Project"}, "values": {"filled_shells": {"Ce 5d": {"electrons_per_atom": 2.2, "centre_eV": -2.21, "lower_mark_eV": -7.0, "upper_mark_eV": -0.5}, "Ce 4f": {"electrons_per_atom": 1.1, "centre_eV": -0.42, "lower_mark_eV": -1.3, "upper_mark_eV": -0.2}, "Ru 4d": {"electrons_per_atom": 7.5, "centre_eV": -2.19, "lower_mark_eV": -4.0, "upper_mark_eV": -0.7}, "Sn 5s": {"electrons_per_atom": 1.4, "centre_eV": -7.31, "lower_mark_eV": -9.1, "upper_mark_eV": -3.8}, "Sn 5p": {"electrons_per_atom": 2.6, "centre_eV": -2.45, "lower_mark_eV": -6.0, "upper_mark_eV": -0.8}}, "states_at_the_fermi_level_per_eV_per_atom": 0.62, "mean_states_per_eV_per_atom_in_ranges_from_the_fermi_level": {"−1.5 to 0 eV": 0.86, "−0.3 to 0 eV": 0.78, "0 to 0.3 eV": 0.73, "0 to 1.5 eV": 2.05}, "shares_at_the_fermi_level_percent": {"Ce 4f": 29, "Sn 5p": 27, "Ce 5d": 24, "Ru 4d": 14, "Sn 5s": 4, "the rest": 2}, "states_at_the_fermi_level_per_eV_per_atom_of_its_element": {"Ce 5d": 0.49, "Ce 4f": 0.6, "Ru 4d": 0.85, "Sn 5s": 0.038, "Sn 5p": 0.28}}, "ground_state": {"method": "r²SCAN", "program": "our DFT code", "energy_above_hull_meV_per_atom": 0, "magnetic_order": "antiferromagnetic", "kind_of_order_is_decided_in_this_method": false}, "notes_on_the_results": {"notes": ["Within 1.5 eV of the Fermi level the density of states, per eV and atom and averaged over about 0.1 eV, is highest (6.17) at +1.45 eV. Within 1.5 eV of the Fermi level it is lowest (0.61) at −0.55 eV.", "The remaining notes are on the crystal's structure and ground state.", "The magnetic order is undecided, since the lowest states are too close to rank with confidence."]}, "run_times": {"this_property": ["Our DFT code, r²SCAN single point with density of states, with its SCF unconverged (40 atoms, 60 k-points, 320-point k-mesh for the density of states, spin-polarised): 13 min on 16 vCPUs (AMD EPYC).", "Our DFT code, r²SCAN single point with density of states (40 atoms, 60 k-points, 320-point k-mesh for the density of states, spin-polarised): 32 min on 32 vCPUs (AMD EPYC).", "Together these used 20 vCPU-hours."]}}